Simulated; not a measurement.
{"formula": "Ba3O2F", "space_group": "Immm", "property": "orbital make-up of the electronic states", "method": {"name": "r²SCAN, with Löwdin's projections of the states", "program": "our DFT code", "known_error": "In our tests on 61 crystals, our DFT code and VASP agreed within 0.05 eV on a centre and 1 point on a share nine times in ten, but another choice of orbitals often changes a share by 10 to 60% of itself, and typically moves a centre by 0.1 eV, or by 0.3 for an early metal's d and 0.7 for a metal's p."}, "notes": ["Our DFT code projects the states on free atoms' orbitals, made orthogonal by Löwdin's method, and our own script averages over energy, so counts and shares are approximate.", "A shell's centre is the mean energy of the middle 80% of its filled states, over all its element's atoms, and its marks are the means around their 10% and 90% points. Its count includes its share of the bonds, so a formally empty shell has one too.", "What a shell has below the lowest energy that is counted, as in the 2s bands of N, O and F, is left out, so its count can be short.", "Energies are from the Fermi level, and states are counted down to −12 eV, or −17 for Ba 5p. A shell may have gaps between its marks, so its centre is a mean and needn't be a level. Weight in a distant band can pull a mark far out, and the centre too.", "Densities of states are of both spins, and are converged to about 5%, except beside narrow peaks and in dips. Those at the Fermi level are averaged over about 0.1 eV, so beside a steep edge they take in its tail.", "The rest of the states lies in shells that aren't named, such as most elements' outer s, or in no orbital, as between the atoms. Most metals' empty p shells aren't projected on, so their neighbours' counts and shares take in part of that weight.", "The empty d shell of Ba is projected on for the shares, and not for the counts.", "The d shell of Ba is wide enough to take in part of the neighbours' states, so its weight at the Fermi level can be too high.", "These states are calculated without spin–orbit coupling, which would split Ba 5p."], "structure": {"cell": {"a": 3.891, "b": 5.548, "c": 11.762}, "sites": [["Ba", "2a", 0, 0, 0], ["Ba", "4i", 0, 0, 0.3231], ["O", "4j", 0.5, 0, 0.1675], ["F", "2d", 0.5, 0, 0.5]], "relaxed_in": "r²SCAN", "starting_structure": "a calculated one from the Alexandria database"}, "values": {"filled_shells": {"Ba 5p": {"electrons_per_atom": 5.8, "centre_eV": -14.45, "lower_mark_eV": -15.1, "upper_mark_eV": -13.9}, "O 2p": {"electrons_per_atom": 5.3, "centre_eV": -4.22, "lower_mark_eV": -4.7, "upper_mark_eV": -3.7}, "F 2p": {"electrons_per_atom": 5.7, "centre_eV": -8.01, "lower_mark_eV": -8.2, "upper_mark_eV": -7.8}}, "states_at_the_fermi_level_per_eV_per_atom": 0.26, "mean_states_per_eV_per_atom_in_ranges_from_the_fermi_level": {"−1.5 to 0 eV": 0.11, "−0.3 to 0 eV": 0.23, "0 to 0.3 eV": 0.29, "0 to 1.5 eV": 0.52}, "shares_at_the_fermi_level_percent": {"Ba 5d": 93, "O 2p": 3, "F 2p": 1, "the rest": 4}, "states_at_the_fermi_level_per_eV_per_atom_of_its_element": {"Ba 5d": 0.48, "O 2p": 0.022, "F 2p": 0.013}}, "ground_state": {"method": "r²SCAN", "program": "our DFT code", "energy_above_hull_meV_per_atom": 84, "magnetic_order": "none"}, "notes_on_the_results": {"notes": ["Within 1.5 eV of the Fermi level the density of states, per eV and atom and averaged over about 0.1 eV, is highest (0.81) at +1.00 eV. Unaveraged, it is under 0.002, as in a gap or a very light band, from about −3.38 to −1.08 eV."]}, "run_times": {"this_property": ["Our DFT code, r²SCAN single point with density of states, 2 runs (6 atoms, 10×10×10 k-mesh, 18×18×18 k-mesh for the density of states): 34 to 46 s each on 16 vCPUs (Intel Xeon).", "Of these, the runs added for the analysis of the shells (methods run: r²SCAN) used 9.1 vCPU-minutes.", "Of these, the runs added for the analysis of the Fermi level (methods run: r²SCAN) used 12 vCPU-minutes.", "A calculation may also rest on runs that weren't added for it."]}}